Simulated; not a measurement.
{"formula": "HfZrBiP", "space_group": "P-3m1", "property": "optical response and colour of a metal", "method": {"name": "r²SCAN", "program": "dft", "known_error": "In our tests on 21 metals, its reflectance near 633 nm missed the measured one by 4 percentage points in the median, but by 19 to 28 in copper, TiN and AuAl₂, and in an earlier test by 38 in VN."}, "notes": ["The spectrum is that of independent particles, without local fields or spin–orbit coupling. The free electrons' damping isn't calculated, but taken as 0.1 eV. The transitions between bands are smeared by 0.1 eV, and their lifetimes, which would smooth peaks and dips, are left out.", "A reflectance is a flat surface's at normal incidence, and the colour is that of its mirror reflection in daylight. They and ε are means over polarisations. The film is free-standing and has that mean ε, and the sunlight is AM1.5G. The sphere is far smaller than the wavelength, and a value for a range is a mean over photon energy. The dip is the lowest clear local minimum from 390 to 750 nm, and its place is only rough.", "The lowest plasmon is taken as the first energy at which ε₁ rises through zero with an ε₂ under 2, or under 5 if that zero is sharp. The strongest peak of energy loss can lie far higher. Over 8 eV ε₁ often grazes zero, so the plasmon can be many eV wide, and another zero could have counted. Its energy hasn't been tested against measurement."], "values": {"unscreened_plasma_energy_of_free_electrons_eV": 2.44, "least_unscreened_plasma_energy_over_polarisations_eV": 2.25, "polarisation_of_plasmon_and_onset": "across c", "lowest_plasmon_eV": 18.2, "interband_onset_eV": null, "reflectance_percent": {"450 nm": 44, "550 nm": 47, "633 nm": 47, "650 nm": 48}, "permittivity_at_633_nm": {"ε1": 5.0, "ε2": 17}, "dip_in_reflectance": {"wavelength_nm": 460, "reflectance_percent": 44}, "interband_ε2": {"0.5 eV": 54, "0.75 eV": 44, "1 eV": 34, "1.25 eV": 28, "1.5 eV": 22, "2 eV": 17, "3 eV": 17, "5 eV": 9.0}, "colour_CIELAB": {"L*": 74, "a*": -1, "b*": 3, "C*": 3}, "sunlight_absorbed_by_an_opaque_piece_percent": 48, "daylight_through_a_10_nm_film_percent": 26, "width_of_hyperbolic_range_eV": 0.0, "absorption_of_a_small_sphere_in_water_um2_per_um3": {"400 to 700 nm": 12, "700 to 1350 nm": 5.6}, "mean_interband_ε2_from_800_to_2500_nm": 35}, "structure": {"cell": {"a": 3.852, "c": 13.466}, "sites": [["Hf", "2d", "1/3", "2/3", 0.0969], ["Zr", "2d", "1/3", "2/3", 0.4004], ["Bi", "2d", "1/3", "2/3", 0.7528], ["P", "1a", 0, 0, 0], ["P", "1b", 0, 0, 0.5]], "relaxed_in": "r²SCAN", "starting_structure": "a calculated one from the Open Quantum Materials Database"}, "ground_state": {"method": "r²SCAN", "program": "dft", "energy_above_hull_meV_per_atom": 0, "magnetic_order": "none"}, "notes_on_the_results": {"notes": ["The free electrons' plasma energy is 2.44 eV (2.5 across c and 2.3 along c). The plasmon is given for light polarised across c, where the crystal conducts best. That polarisation's ε₁ first rises through zero at 0.48 eV, but with an ε₂ of 60 that is too damped to count as a plasmon. The lowest zero that is sharp, or has little loss, is the plasmon at 18.20 eV.", "Up to 8 eV, the mean ε₂ of the transitions between bands has a local peak of 20 at 3.2 eV. For light polarised across c, the ε₂ of the transitions between bands is already over 1 at 0.3 eV, the lowest energy that is looked at, so no onset is given. A clear window, in which it stays under 1 just above the plasmon, is looked for only where the plasmon lies under 5 eV.", "The absorption of a small sphere of it in water has no strong, clear peak between 0.5 and 5 eV, but rises to 56 μm² per μm³ by 5 eV. The sphere's plasmon needs ε₁ near −3.5 and a small ε₂.", "From 3.34 eV to 4.04 eV, ε₁ is negative for one polarisation and positive for another, and that is the widest of several such stretches. But to count as hyperbolic it has to be larger in size than ε₂ in both, and no such range is 0.05 eV wide. Within that stretch it comes nearest at 3.52 eV, where ε is −2.4 + 17i across c and 2.3 + 16i along c."]}, "run_times": {"this_property": ["r²SCAN single point with independent-particle optics (8 atoms, 450 k-points, 129 bands, k·p interpolation between the k-points): 82 s on 4 vCPUs (AMD EPYC)."]}}